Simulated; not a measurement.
{"property": "adsorption energy", "adsorbate": "NMe3", "adsorbate_name": "trimethylamine", "adsorbate_formula": "C3H9N", "surface": "bare cubic TaN(100), distorted", "series": ["Adsorption of ammonia and the methylamines on bare cubic TaN(100), distorted, changing the number of methyl groups", "Adsorption of NMe3 on the bare (100) faces of cubic nitrides and carbides, changing the compound"], "definition": "The energy of the slab with one adsorbate, less those of the relaxed clean slab and the free adsorbate, so that a negative one means binding. It has no zero-point, thermal or spin–orbit term.", "method": "Plane-wave PAW DFT, with a dipole correction and Gaussian smearing of 0.2 eV, extrapolated to none. r²SCAN+rVV10 relaxed the slabs at a cutoff of 570 eV with a Γ-centred 3×3 mesh. rev-vdW-DF2 and vdW-DF2 each relaxed the lowest structure and its references again, with no search of its own (so a looser form may be lower in it) and with the slab scaled to its own lattice, at 510 eV (570 for vdW-DF2). The free adsorbate is in a box, at Γ with 0.01 eV of smearing, relaxed from a conformer that the learned potential OrbMol chose. The DFT code's cutoffs are the middle of a smooth edge, and its single points have its search for lower electronic states. The slab's runs have no spin.", "slab": "The slab was cut from the bulk crystal, with 3 atomic layers. The lowest is held at the bulk's places. The best arrangements from annealing with the learned potential PET-MAD-S were at most 0.01 eV lower in DFT. Its cell has 48 Ta and 48 N, and one adsorbate on one side, which is 0.65 per nm².", "search": "The learned potential PET-MAD with D3 and another learned potential proposed poses from 240 starts and 48 further moves. DFT took a few steps in 5 trials, and went on to relax 3. The search was for the whole molecule, and didn't look for its reactions, whose products may lie much lower. Starts were put in contact, so a barrier may lie between the gas and a structure here.", "known_errors": "Against 5 measured energies of small molecules on RuO₂, IrO₂ and TiN, r²SCAN+rVV10 failed our check. It missed them by 0.47 eV on average (41% of their mean), mostly binding too strongly. The other methods' errors in the energies were 31% in rev-vdW-DF2, 17% in vdW-DF2 and 36% in RPBE. Against the RPA on its own structures, on Cu, Ru, Mo and TiN, r²SCAN+rVV10 bound molecules more strongly by 0.42 eV on average (44%, in 38 cases), and atoms and radicals by 0.45 eV (12%, in 17). rev-vdW-DF2 did so by 21% and 13%. In 70 random cases, two searches that were at least as thorough as this one differed by over 0.05 eV in five (by up to 1.2 eV, or about 50%), and in a sixth only one of them found a minimum with the molecule whole. So a lower structure is missed in a few per cent or more. In 25 cases, 1.3 to 2 times the area moved the energy by 0.02 eV on average (1%), and 0.19 at most. On ten metallic faces two more held layers moved CO's and O's energies by 0.06 eV on average (2%), and by 0.13 at most. ", "notes": ["Real cubic TaN has vacancies. This perfect, thin slab distorts, which lifts one top N in four and lowers the energy by about 0.17 eV for each top Ta. That pattern is this cell's, not a measured one, and an adsorbate can change it.", "The energies here count from a higher, metastable form."], "adsorption_energy_eV": {"r²SCAN+rVV10": -1.44, "rev-vdW-DF2": -1.27, "vdW-DF2": -1.0}, "agreement": "The 3 functionals agree on the sign. They span 0.44 eV, or 31% of r²SCAN+rVV10's value.", "log10_of_the_desorption_rate_per_s": {"about": "Only an estimate, which takes the binding energy for the barrier. Its prefactor of 1e16 per second is assumed, and could be off by two or three powers of ten. Each 0.1 eV of error in the energy is about another, and r²SCAN+rVV10 mostly binds too strongly, so the true rate is probably higher, and may lie outside the range. A reaction may come first.", "150 °C": {"r²SCAN+rVV10": -1, "range_over_the_functionals": [-1, 4]}, "300 °C": {"r²SCAN+rVV10": 3, "range_over_the_functionals": [3, 7]}}, "in_r²SCAN+rVV10": {"geometry": {"about": "A bond here is a distance within 0.4 Å of the sum of two covalent radii, or 0.3 Å with H.", "binding": "Its N is bonded to 1 Ta of the surface.", "bonds_to_the_surface": {"adsorbate N (which had bonds to 3 C) to surface Ta (which had 5 N among its neighbours)": {"ang": [2.43], "bond_index_ICOBI": [0.34]}}, "height_of_its_lowest_N_over_the_outermost_N_ang": 1.89, "its_most_changed_bonds_free_and_adsorbed_ang": {"C–N": [[1.449, 1.479], [1.449, 1.478], [1.45, 1.477]]}, "angles_free_and_adsorbed_deg": {"at its bonded N": [[110.8, 110.8, 110.8], [107.6, 107.6, 107.6]]}, "largest_move_in_the_slab_but_for_H_ang": {"N": 0.28}, "shortest_distance_to_its_periodic_images_ang": 8.36}, "parts_of_the_energy_eV": {"straining_the_slab": 0.16, "straining_the_adsorbate": 0.06, "joining_the_two_in_those_shapes": -1.66}, "rVV10's_term_within_the_whole_eV": -0.47, "bader_charges_e": {"net_on_the_adsorbate's_atoms": 0.0, "at_its_closest_bonds_before_and_after": {"adsorbate N (which had bonds to 3 C)": [-1.03, -1.07], "surface Ta (which had 5 N among its neighbours)": [1.82, 1.95]}}, "dipole_of_the_free_adsorbate_debye": 0.49, "work_function_clean_and_covered_eV": [3.35, 2.72], "d_band_centre_of_the_clean_site_from_the_fermi_level_eV": {"Ta": 0.56}, "structure": {"about": "In Å, from the slab's nearest atom, with z along the outward normal.", "cell_ang": [[12.409, 0.0, 0.0], [0.0, 12.409, 0.0], [0.0, 0.0, 26.0]], "adsorbate": ["C -1.21 -0.31 3.03", "N 0.08 0.10 2.43", "C 0.39 1.46 2.91", "C 1.12 -0.81 2.96", "H -1.99 0.37 2.68", "H -1.44 -1.33 2.72", "H -1.14 -0.25 4.12", "H 1.35 1.78 2.51", "H 0.43 1.48 4.00", "H -0.40 2.14 2.58", "H 0.94 -1.83 2.62", "H 1.13 -0.78 4.05", "H 2.10 -0.49 2.59"], "nearest_atoms_of_the_slab": ["Ta 0.00 0.00 0.00", "N -1.42 -1.68 0.23", "N 1.66 1.45 0.02", "N -1.58 1.46 0.33", "N 1.66 -1.67 0.01", "Ta -0.01 2.91 -0.12", "Ta 3.34 -0.23 -0.09", "Ta -2.96 -0.15 -0.13", "Ta -0.04 -3.35 -0.08", "N -1.42 4.55 0.28", "N 4.77 -1.66 0.62", "Ta 3.33 3.11 -0.08", "N 1.65 4.55 0.03", "Ta -2.90 -3.30 -0.10", "Ta -2.94 3.03 -0.12", "Ta 3.33 -3.10 -0.08", "N -4.60 1.44 0.02"]}}, "as_the_other_functionals_relaxed_it": {"rev-vdW-DF2": {"lattice_longer_by_percent": 0.4, "bond_from_its_N_to_Ta_ang": 2.45}, "vdW-DF2": {"lattice_longer_by_percent": 2.9, "bond_from_its_N_to_Ta_ang": 2.58, "note": "Relaxed again without the adsorbate, its slab ended 0.05 eV below its first form in this functional, and its energies count from that lower one."}}, "orbital_levels_from_the_vacuum_eV": {"about": "An empty level within 1.2 eV of the vacuum is left out.", "r²SCAN+rVV10": {"free_adsorbate": {"highest_filled": -5.11}}}, "runs_below": "They are those on the slab with its adsorbate, and any that ran out of memory. The references' had like inputs, and are left out with their warnings. The first steps were stopped after six on purpose, which the DFT code can call a failure.", "run_times": ["run in the DFT code that needed more memory, 14 runs: 126 to 741 s each on 8 vCPUs (AMD EPYC, Intel Xeon).", "relaxations with a learned potential, and not DFT (109 atoms): 33 s on one shared H100.", "search for poses with the learned potential PET-MAD-S 1.6.0 and D3 (109 atoms): 700 s on 16 vCPUs (Intel Xeon).", "r²SCAN+rVV10 first steps from several poses in the DFT code, 2 runs (109 atoms): 603 to 1,856 s each on 16 vCPUs (AMD EPYC).", "r²SCAN+rVV10 relaxation, 4 runs (109 atoms): 263 to 6,094 s each on 16 vCPUs (Intel Xeon).", "r²SCAN+rVV10 single point, 3 runs (109 atoms): 645 to 1,386 s each on 16 vCPUs (Intel Xeon).", "rev-vdW-DF2 relaxation (109 atoms): 1,873 s on 16 vCPUs (AMD EPYC).", "rev-vdW-DF2 single point (109 atoms): 158 s on 16 vCPUs (Intel Xeon).", "vdW-DF2 relaxation (109 atoms): 2,494 s on 16 vCPUs (Intel Xeon).", "vdW-DF2 single point (109 atoms): 177 s on 16 vCPUs (AMD EPYC)."]}